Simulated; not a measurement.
{"formula": "Ag3(CO3)2", "space_group": "P-1", "property": "lattice thermal conductivity", "of": {"temperature_K": 600}, "method": {"name": "the phonons' Boltzmann equation with three-phonon, four-phonon and isotope scattering but none by spins, and wave-like tunnelling between branches, on forces from r²SCAN+rVV10", "program": "The DFT code, phono3py 4.13 and FourPhonon 1.3, with our own scripts for the force constants", "known_error": "In our tests near 300 K, some in PBEsol, crystals that were too anharmonic for this method or had imaginary modes came out at 0.3 to 4 times the measured value."}, "notes": ["The crystal is taken as perfectly ordered, and any mixing of its elements on one kind of site, as in a solid solution, would usually lower the conductivity, and greatly if their masses differ widely.", "The forces are those of the antiferromagnetic state that was calculated, at 0 K. Heat that the spins carry is left out, and so is their scattering of phonons. That scattering would lower the lattice's part, above all where the spins are disordered. In our test at 300 K, MnF₂, MnO and MnTe, and NiO and Fe₂O₃ with a U, came out at 0.7 to 1.4 times their measured conductivities, but Cr₂O₃ at 3.4 times.", "An element's sites are numbered in the order in which the structure lists them.", "Wavevectors q are in the reciprocal axes of the conventional cell.", "The remaining notes are on the crystal's structure and ground state.", "r²SCAN+rVV10 can choose the wrong magnetic order, or give one to a crystal that really has none."], "caution": "Some of these results are doubtful; see the notes after them.", "values": {"conductivity_W_per_m_K": null}, "structure": {"cell": {"a": 3.223, "b": 4.593, "c": 9.39, "alpha": 92.77, "beta": 92.88, "gamma": 91.78}, "sites": [["Ag", "1a", 0, 0, 0], ["Ag", "2i", 0.2348, 0.2025, 0.5798], ["C", "2i", 0.2039, 0.2629, 0.2465], ["O", "2i", 0.0063, 0.01, 0.2386], ["O", "2i", 0.293, 0.3714, 0.1301], ["O", "2i", 0.3039, 0.3918, 0.3683]], "relaxed_in": "r²SCAN+rVV10", "starting_structure": "a calculated one from the Alexandria database"}, "ground_state": {"method": "r²SCAN+rVV10", "program": "dft", "energy_above_hull_meV_per_atom": 25, "magnetic_order": "antiferromagnetic"}, "notes_on_the_results": {"notes": ["The conductivity isn't settled, since the calculation gives its phonons a mean width of 19.3% of their frequencies, counting none as over 100%, which is too wide for the method, whose limit is 8%. That width may be the method's error, since the crystal has stiff bonds, with phonons up to 1498 cm⁻¹, and where such bonds swing, as in a molecular ion, this method can overstate four-phonon scattering. Without four-phonon scattering, whose calculated rates are unsure once they are so high, the mean width would be 7.3%. The fitted force constants give no imaginary phonon.", "The solution itself came to 0.97 W/(m K), as a mean over directions. That and the figures below may be far off, and count as no values. In our tests, crystals that were too anharmonic mostly came out at 0.4 to 0.9 times their measured conductivities, but CuI at 4 times. The force constants were fitted to the forces in 70 randomly displaced supercells, without the long-range forces of Born charges, for which the crystal's gap in r²SCAN+rVV10 is too narrow.", "By direction, the solution came to 0.57 W/(m K) along a, 0.76 along b and 1.53 along c, and its principal values are 0.40, 0.92 and 1.59. The lowest lies 35° from a.", "The heat capacity is 2.81 MJ/(m³ K). In displacements as large as classical thermal motion's, the cubic forces are 21% of the harmonic ones. The strongest bonds set that figure, which says little of a loosely held atom. Over all the modes, most of which carry little heat, the phonons' widths are on average 19.3% of their frequencies, and would be 7.3% without four-phonon scattering. Four-phonon collisions make 41% of the scattering of those that carry the heat.", "Half of the heat is carried by phonons below 41 cm⁻¹, and nine tenths below 190, in a spectrum that reaches 1498 and whose widest gap runs from 362 to 672. Half is carried by free paths of over 2.0 nm, in modes that hold 1.8% of the heat capacity. Half is carried by phonons that are faster than 1.8 km/s, and half by those that live longer than 1.3 ps. These medians follow whichever modes still carry the heat, so more scattering can raise them. Those figures are of the mean over directions. In the worst one, half of the heat is carried by modes that hold 0.84% of the heat capacity, and the carriers' velocities have a median component that way of 1.0 km/s, and their lifetimes a median of 1.5 ps. In the best, those are 0.98%, 1.8 km/s and 1.2 ps.", "By frequency, in steps of 50 cm⁻¹ from zero, the shares of the heat are 61, 17, 10, 3, 5 and 1%, with 4% above 300. By branch, counted from the lowest at each wavevector, the first 6 carry 19, 23, 12, 14, 5 and 5%, and the other 27 together 23%.", "These are the 8 modes with the largest shares of the heat on this mesh of 825 wavevectors, each with its number of equivalent wavevectors, its frequency, speed and lifetime, and their joint share: branch 1 at q = (1/15, 0, 0), ×2, 9 cm⁻¹, 2.4 km/s, 18 ps, 3.2%; branch 3 at q = (0, 1/11, 0), ×2, 24 cm⁻¹, 4.2 km/s, 3.9 ps, 2.0%; branch 4 at q = (0, 0, 1/5), ×2, 39 cm⁻¹, 4.8 km/s, 2.6 ps, 2.0%; branch 3 at q = (1/15, 0, 0), ×2, 21 cm⁻¹, 3.1 km/s, 6.2 ps, 1.9%; branch 2 at q = (0, 1/11, 0), ×2, 13 cm⁻¹, 1.8 km/s, 18 ps, 1.8%; branch 2 at q = (0, 0, 1/5), ×2, 17 cm⁻¹, 2.3 km/s, 9.4 ps, 1.7%; branch 2 at q = (1/15, −1/11, 0), ×2, 13 cm⁻¹, 2.7 km/s, 7.6 ps, 1.5%; branch 4 at q = (0, 1/11, −1/5), ×2, 37 cm⁻¹, 4.0 km/s, 2.5 ps, 1.1%. The modes nearest Γ also stand for the longer waves that the mesh misses, so their shares, and those of the lowest frequencies, depend on the mesh. The four-phonon rates are sampled at random, so the lifetime and share of a mode that is scattered mostly that way can be far off.", "It would be 41% higher without four-phonon scattering, the same with one isotope of each element, and the same by relaxation times, which treat every collision as resisting the flow. Tunnelling between modes gives 55% of it, or 0.53 W/(m K), which is left out of the shares of the heat above. Our own correction for the longest sound waves, which phono3py's mesh samples poorly, gives 5% of the conductivity. In grains of 100 nm, whose walls scatter every phonon, it is 0.94 W/(m K), or 97% as much. That includes 0.53 W/(m K) of tunnelling, which was calculated again with the walls' scattering added to the modes' widths. Of the heat in those grains, tunnelling aside, half is carried below 44 cm⁻¹ and nine tenths below 206, and the lowest three branches carry 52%. With tunnelling, the conductivity within such a grain is 0.55 W/(m K) along a, 0.73 along b and 1.49 along c. Tunnelling isn't calculated again for the mean values without four-phonon scattering and with one isotope of each element, but is held at 0.53 W/(m K).", "By the fitted force constants, the lowest optical mode at Γ is 35 cm⁻¹, moving the atoms mostly along a, with 94% of its kinetic energy on Ag (60% on Ag1 and 34% on Ag2); and the lowest mode of the waves that double the cell, at q = (0, 0, 1/2), is 10 cm⁻¹, with 74% of its kinetic energy on Ag (74% on Ag2) and 21% on O (12% on O3). Under 40 cm⁻¹ the fit can be off by tens of cm⁻¹, and can hide a weak instability. A mode can be low because its atoms are heavy, so these shares needn't show which atom is held most loosely.", "At 600 K its phonons are strongly damped. Heat then also shifts their frequencies, which is left out, and can change the value by a third or more. The widths and the four-phonon share may be too high, and the conductivity too low, since the crystal has stiff bonds, with phonons up to 1498 cm⁻¹, and where such bonds swing, as in a molecular ion, this method can overstate four-phonon scattering.", "In its harmonic spectrum, by frozen waves, a mode at Γ or on the zone's boundary is too soft, beside the calculation's noise, to be sure of its frequency or that it's real.", "The remaining notes are on the crystal's structure and ground state.", "The crystal's relaxation began in space group C2/m with 11 atoms in the primitive cell, and didn't keep that symmetry.", "Against the structure on which the magnetic orders were first compared, the lowest one's relaxation strains the crystal by up to 24.7% and shifts atoms by up to 0.90 Å.", "In r²SCAN+rVV10, a gap as narrow as this crystal's is often half the real one, or less."]}, "run_times": {"this_property": ["Drawing of randomly displaced supercells: 2 s on 4 vCPUs (AMD EPYC).", "r²SCAN+rVV10 single point, 74 runs (spin-polarised): from 42 s (66 atoms, 24 k-points) to 4.9 min (110 atoms, 48 k-points) on 16 vCPUs, summing to 2.0 h.", "phono3py and FourPhonon, phonon Boltzmann transport with three-phonon scattering and randomly sampled four-phonon processes, after a fit of force constants to given forces (11 atoms, 825 three-phonon q-points): 8.8 min on 16 vCPUs (AMD EPYC).", "Together these used 34 vCPU-hours."]}}